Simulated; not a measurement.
{"material": "HfIr₃ on SiGe(001)", "family": "metallic compounds on silicon and germanium", "design": {"semiconductor": "SiGe", "face": "(001)", "contact": "HfIr3"}, "name": "HfIr₃ on SiGe(001)", "semiconductor": "SiGe", "semiconductor_face": "(001)", "contact": "HfIr3", "contact_structure": "relaxed from COD 1522740", "contact_space_group": "Pm-3m", "spin": "none, so any magnetic order is left out", "terminating_element": null, "segregated_element": null, "method": "Periodic cells of alternating semiconductor and contact, each with two interfaces and its own orientation of the contact, which takes the strain. The learned potential PET-MAD chose each cell's endings and arrangement. Our DFT code then relaxed all but the semiconductor's middle in r²SCAN (PAW, 480 eV). A barrier joins r²SCAN's Fermi level to the bulk's HSE06 band edges through the electrostatic potential in that middle, with spin–orbit coupling in the valence edge. It and the interface energy are means of the cell's two interfaces. The interface energy is against the bulk semiconductor and the strained contact, whose strain energy is the learned potential's, at the chemical potentials given, which are in the middle of any range that is left free, and against the pure element for any added atoms. That with no reservoir has each cell at the potentials that favour it least, of those that the two crystals allow. A relaxation has settled once its forces are under 0.12 eV/Å and the next step promises under 0.03 eV, or once they are under 0.35 eV/Å and two steps have gained under 0.03 eV.", "check_against_measurements": {"summary": "This method failed its comparison with measurements on such contacts. Against published barriers of 12 compound contacts on Si and Ge, half of them sputtered nitrides and most with one reading, it was 0.30 eV off (root mean square). The difference between two contacts was 0.36 eV off, which is worse than the 0.26 eV of predicting none, and had the right sign in only 7 of 18 pairs that differ by 0.2 eV or more. Three of the nitrides, including the worst miss, had an amorphous layer at the interface, which the calculation lacks, but it fails without them too. SiGe and interface energies are unchecked. So these values are this method's, and aren't known to be a real contact's.", "properties": {}}, "notes": ["every interface is clean and at 0 K; the search lets the outer 3 to 4 Å of each crystal mix, which for a reactive metal can take up most or all of the contact, as that may be only 11 Å thick", "the search is short and can miss the lowest arrangement, and the barriers have no image lowering or band bending", "the k-mesh is shifted to leave out the zone's centre, so states at a band's very edge aren't sampled; a negative barrier means that the Fermi level lies in the band, and its size is rough", "VASP supplied the band edges' small steps from the k-mesh to the true extrema, and the spin–orbit shift", "SiGe is an ordered crystal, which stands for the alloy with equal parts"], "caution": "Some of these results are doubtful; see the notes after them.", "electron_barrier_eV": 0.65, "hole_barrier_eV": 0.39, "hse06_band_gap_eV": 1.03, "interface_energy_J_per_m2": 0.32, "interface_energy_with_no_reservoir_J_per_m2": 0.87, "values_are": "means over the cells", "cells_without_a_result": 0, "barrier_standard_error_eV": 0.1, "barrier_standard_error_is": "from the 0.14 eV by which such a contact's cells usually scatter", "chemical_potentials_against_the_elements_eV": {"Si": 0.01, "Ge": 0.01, "Hf": -1.71, "Ir": -0.56}, "cells": [{"contact_face": "(100)", "contact_strains_percent": [-0.5, -0.5], "area_angstrom2": 61.5, "formula": "Ge32Hf16Ir39Si37", "electron_barrier_eV": 0.68, "hole_barrier_eV": 0.36, "interface_energy_J_per_m2": 0.14, "k_mesh": [4, 4, 1], "largest_force_eV_per_angstrom": 0.092, "relaxation_settled": true, "thickest_mixed_layer_angstrom": 0.7, "contact_atoms": 55, "contact_atoms_over_3.6_angstrom_from_the_semiconductors": 35, "structure_from_the_learned_potential": {"lattice_angstrom": [[7.841, 0.0, 0.0], [0.0, 7.841, 0.0], [-1.966, -1.966, 37.719]], "species": ["Ir", "Ir", "Ir", "Ir", "Ir", "Ir", "Ir", "Ir", "Hf", "Hf", "Hf", "Hf", "Ir", "Ir", "Ir", "Ir", "Si", "Si", "Si", "Si", "Ge", "Ge", "Ge", "Ge", "Si", "Si", "Si", "Si", "Ge", "Ge", "Ge", "Ge", "Si", "Si", "Si", "Si", "Ge", "Ge", "Ge", "Ge", "Si", "Si", "Si", "Si", "Ge", "Ge", "Ge", "Ge", "Si", "Si", "Si", "Si", "Ge", "Ge", "Ge", "Ge", "Si", "Si", "Si", "Si", "Ge", "Ge", "Ge", "Ge", "Si", "Si", "Si", "Si", "Ge", "Ge", "Ge", "Ge", "Si", "Si", "Si", "Si", "Ge", "Ge", "Ge", "Ge", "Si", "Si", "Si", "Si", "Ir", "Ir", "Hf", "Hf", "Hf", "Hf", "Ir", "Si", "Ir", "Ir", "Ir", "Ir", "Ir", "Ir", "Ir", "Ir", "Hf", "Hf", "Hf", "Hf", "Ir", "Ir", "Ir", "Ir", "Ir", "Ir", "Ir", "Ir", "Ir", "Ir", "Ir", "Ir", "Hf", "Hf", "Hf", "Hf", "Ir", "Ir", "Ir", "Ir"], "cartesian_positions_angstrom": [[5.881, 1.969, -15.55], [5.881, 5.889, -15.55], [1.96, 5.89, -15.55], [1.96, 1.969, -15.55], [3.922, 3.928, -15.544], [7.843, 7.848, -15.544], [3.921, 7.848, -15.544], [7.842, 3.928, -15.544], [3.921, 1.967, -13.682], [7.841, 1.967, -13.682], [3.921, 5.888, -13.682], [7.841, 5.888, -13.682], [1.959, 3.927, -13.504], [5.88, 3.927, -13.503], [1.959, 7.847, -13.503], [5.88, 7.847, -13.504], [3.92, 3.926, -11.851], [3.92, 7.846, -11.851], [7.842, 7.846, -11.851], [7.842, 3.926, -11.851], [7.844, 1.965, -10.403], [3.923, 1.965, -10.403], [3.923, 5.886, -10.403], [7.844, 5.886, -10.403], [1.963, 5.887, -9.034], [1.963, 1.966, -9.034], [5.884, 5.886, -9.034], [5.884, 1.966, -9.034], [1.961, 3.925, -7.636], [1.961, 7.846, -7.636], [5.882, 3.925, -7.636], [5.882, 7.846, -7.636], [3.921, 3.922, -6.244], [3.921, 0.001, -6.244], [0.0, 3.922, -6.244], [-0.0, 0.001, -6.244], [3.921, 5.881, -4.852], [3.921, 1.96, -4.852], [0.0, 5.881, -4.852], [0.0, 1.96, -4.852], [5.881, 1.96, -3.465], [5.881, 5.881, -3.465], [1.96, 1.96, -3.465], [1.96, 5.881, -3.465], [5.881, 3.921, -2.079], [5.881, 0.0, -2.079], [1.96, 3.921, -2.079], [1.96, 0.0, -2.079], [0.0, 0.0, -0.693], [0.0, 3.921, -0.693], [3.921, 0.0, -0.693], [3.921, 3.921, -0.693], [0.0, 1.96, 0.693], [0.0, 5.881, 0.693], [3.921, 1.96, 0.693], [3.921, 5.881, 0.693], [1.96, 5.881, 2.079], [1.96, 1.96, 2.079], [5.881, 5.881, 2.079], [5.881, 1.96, 2.079], [1.96, 0.0, 3.465], [1.96, 3.921, 3.465], [5.881, 0.0, 3.465], [5.881, 3.921, 3.465], [3.921, 3.921, 4.852], [3.921, 0.0, 4.852], [7.841, 3.921, 4.852], [7.841, 0.0, 4.852], [3.92, 5.88, 6.184], [3.921, 1.959, 6.287], [7.841, 5.88, 6.252], [7.841, 1.959, 6.256], [5.831, 5.876, 7.596], [2.008, 5.874, 7.596], [1.935, 1.955, 7.689], [5.906, 1.955, 7.69], [2.005, 7.801, 9.021], [5.837, 7.803, 9.022], [5.838, 3.946, 9.023], [2.003, 3.943, 9.024], [-0.001, 7.061, 10.176], [-0.001, 4.69, 10.178], [3.919, 7.835, 10.528], [3.919, 3.932, 10.528], [3.916, 1.961, 12.127], [3.914, 5.884, 12.166], [1.897, 0.009, 12.268], [1.9, 3.907, 12.27], [5.934, 0.005, 12.272], [5.933, 3.909, 12.273], [7.838, 5.879, 12.277], [7.838, 1.958, 12.88], [3.916, 0.003, 14.153], [3.916, 3.918, 14.153], [1.974, 5.879, 14.189], [5.862, 5.879, 14.19], [5.819, 1.959, 14.202], [2.017, 1.958, 14.202], [7.838, 7.796, 14.247], [7.837, 3.962, 14.247], [1.973, -0.008, 16.233], [1.973, 3.931, 16.232], [5.854, -0.007, 16.232], [5.854, 3.93, 16.232], [3.915, 1.96, 16.22], [3.915, 5.88, 16.192], [7.836, 1.959, 16.189], [7.835, 5.88, 16.22], [3.916, 7.839, 18.2], [3.916, 3.923, 18.2], [7.836, 7.843, 18.193], [7.836, 3.918, 18.194], [1.952, 1.96, 18.187], [1.958, 5.881, 18.194], [5.883, 1.96, 18.187], [5.877, 5.881, 18.193], [1.95, 0.004, 20.155], [1.95, 3.921, 20.155], [5.875, 0.003, 20.155], [5.875, 3.922, 20.155], [3.915, 1.96, 20.187], [3.914, 5.881, 20.193], [7.835, 1.961, 20.188], [7.835, 5.881, 20.188]]}, "structure_relaxed_in_r2scan": {"lattice_angstrom": [[7.841, 0.0, 0.0], [0.0, 7.841, 0.0], [-1.964, -1.966, 37.67]], "species": ["Ir", "Ir", "Ir", "Ir", "Ir", "Ir", "Ir", "Ir", "Hf", "Hf", "Hf", "Hf", "Ir", "Ir", "Ir", "Ir", "Si", "Si", "Si", "Si", "Ge", "Ge", "Ge", "Ge", "Si", "Si", "Si", "Si", "Ge", "Ge", "Ge", "Ge", "Si", "Si", "Si", "Si", "Ge", "Ge", "Ge", "Ge", "Si", "Si", "Si", "Si", "Ge", "Ge", "Ge", "Ge", "Si", "Si", "Si", "Si", "Ge", "Ge", "Ge", "Ge", "Si", "Si", "Si", "Si", "Ge", "Ge", "Ge", "Ge", "Si", "Si", "Si", "Si", "Ge", "Ge", "Ge", "Ge", "Si", "Si", "Si", "Si", "Ge", "Ge", "Ge", "Ge", "Si", "Si", "Si", "Si", "Ir", "Ir", "Hf", "Hf", "Hf", "Hf", "Ir", "Si", "Ir", "Ir", "Ir", "Ir", "Ir", "Ir", "Ir", "Ir", "Hf", "Hf", "Hf", "Hf", "Ir", "Ir", "Ir", "Ir", "Ir", "Ir", "Ir", "Ir", "Ir", "Ir", "Ir", "Ir", "Hf", "Hf", "Hf", "Hf", "Ir", "Ir", "Ir", "Ir"], "cartesian_positions_angstrom": [[5.879, 1.967, -15.514], [5.879, 5.881, -15.514], [1.959, 5.883, -15.519], [1.959, 1.966, -15.519], [3.918, 3.924, -15.54], [7.842, 7.845, -15.536], [3.916, 7.845, -15.536], [7.841, 3.924, -15.54], [3.919, 1.964, -13.674], [7.84, 1.964, -13.674], [3.919, 5.884, -13.674], [7.84, 5.884, -13.674], [1.959, 3.924, -13.497], [5.88, 3.924, -13.502], [1.959, 7.845, -13.501], [5.879, 7.845, -13.495], [3.923, 3.924, -11.848], [3.924, 7.844, -11.849], [7.836, 7.844, -11.849], [7.837, 3.924, -11.848], [7.841, 1.962, -10.419], [3.92, 1.962, -10.419], [3.92, 5.884, -10.419], [7.84, 5.884, -10.419], [1.96, 5.883, -9.036], [1.96, 1.962, -9.036], [5.88, 5.883, -9.035], [5.88, 1.962, -9.035], [1.96, 3.922, -7.641], [1.96, 7.842, -7.64], [5.881, 3.922, -7.64], [5.881, 7.842, -7.64], [3.92, 3.921, -6.247], [3.92, 0.0, -6.247], [-0.0, 3.921, -6.247], [-0.0, 0.0, -6.247], [3.921, 5.881, -4.852], [3.921, 1.96, -4.852], [0.0, 5.881, -4.852], [0.0, 1.96, -4.852], [5.881, 1.96, -3.465], [5.881, 5.881, -3.465], [1.96, 1.96, -3.465], [1.96, 5.881, -3.465], [5.881, 3.921, -2.079], [5.881, 0.0, -2.079], [1.96, 3.921, -2.079], [1.96, 0.0, -2.079], [0.0, 0.0, -0.693], [0.0, 3.921, -0.693], [3.921, 0.0, -0.693], [3.921, 3.921, -0.693], [0.0, 1.96, 0.693], [0.0, 5.881, 0.693], [3.921, 1.96, 0.693], [3.921, 5.881, 0.693], [1.96, 5.881, 2.079], [1.96, 1.96, 2.079], [5.881, 5.881, 2.079], [5.881, 1.96, 2.079], [1.96, 0.0, 3.465], [1.96, 3.921, 3.465], [5.881, 0.0, 3.465], [5.881, 3.921, 3.465], [3.921, 3.921, 4.852], [3.921, 0.0, 4.852], [7.841, 3.921, 4.852], [7.841, 0.0, 4.852], [3.919, 5.88, 6.192], [3.919, 1.96, 6.288], [7.839, 5.881, 6.269], [7.839, 1.96, 6.252], [5.826, 5.879, 7.613], [2.011, 5.879, 7.613], [1.932, 1.959, 7.684], [5.904, 1.958, 7.684], [2.004, 7.814, 9.043], [5.83, 7.814, 9.043], [5.83, 3.944, 9.043], [2.005, 3.944, 9.043], [-0.003, 7.046, 10.191], [-0.004, 4.711, 10.191], [3.916, 7.828, 10.526], [3.916, 3.929, 10.526], [3.916, 1.958, 12.138], [3.916, 5.879, 12.142], [1.904, 0.016, 12.271], [1.904, 3.9, 12.27], [5.928, 0.017, 12.271], [5.928, 3.9, 12.27], [7.836, 5.879, 12.292], [7.836, 1.959, 12.873], [3.916, -0.001, 14.143], [3.916, 3.917, 14.142], [1.975, 5.878, 14.148], [5.855, 5.879, 14.147], [5.838, 1.958, 14.214], [1.993, 1.958, 14.213], [7.836, 7.816, 14.235], [7.836, 3.943, 14.235], [1.974, -0.017, 16.219], [1.975, 3.933, 16.22], [5.857, -0.017, 16.219], [5.857, 3.934, 16.219], [3.916, 1.958, 16.197], [3.916, 5.879, 16.169], [7.836, 1.958, 16.168], [7.836, 5.879, 16.204], [3.915, 7.837, 18.177], [3.915, 3.922, 18.177], [7.836, 7.841, 18.178], [7.836, 3.917, 18.178], [1.95, 1.958, 18.172], [1.957, 5.879, 18.175], [5.88, 1.958, 18.172], [5.873, 5.879, 18.176], [1.956, -0.002, 20.141], [1.956, 3.919, 20.141], [5.874, -0.002, 20.141], [5.874, 3.919, 20.141], [3.915, 1.958, 20.145], [3.915, 5.879, 20.154], [7.836, 1.958, 20.153], [7.836, 5.879, 20.152]]}}, {"contact_face": "(100)", "contact_strains_percent": [-0.5, -0.5], "area_angstrom2": 76.9, "formula": "Ge40Hf16Ir55Si46", "electron_barrier_eV": 0.62, "hole_barrier_eV": 0.41, "interface_energy_J_per_m2": 0.51, "rough_electron_barriers_at_the_semiconductors_upper_and_lower_faces_from_the_field_in_its_middle_eV": [0.52, 0.72], "depth_of_the_deepest_atom_whose_bonding_differs_from_the_bulks_angstrom": 4.9, "k_mesh": [4, 4, 1], "largest_force_eV_per_angstrom": 0.053, "relaxation_settled": true, "thickest_mixed_layer_angstrom": 2.1, "contact_atoms": 71, "contact_atoms_over_3.6_angstrom_from_the_semiconductors": 36, "structure_from_the_learned_potential": {"lattice_angstrom": [[3.921, 7.841, 0.0], [-7.841, 3.921, 0.0], [3.719, 3.201, 36.648]], "species": ["Hf", "Ir", "Ir", "Ir", "Ir", "Hf", "Hf", "Hf", "Ir", "Hf", "Si", "Ir", "Ir", "Ir", "Ir", "Ir", "Si", "Si", "Ir", "Ir", "Si", "Ir", "Si", "Si", "Ir", "Ge", "Ge", "Ge", "Ge", "Ge", "Si", "Si", "Si", "Si", "Si", "Ge", "Ge", "Ge", "Ge", "Ge", "Si", "Si", "Si", "Si", "Si", "Ge", "Ge", "Ge", "Ge", "Ge", "Si", "Si", "Si", "Si", "Si", "Ge", "Ge", "Ge", "Ge", "Ge", "Si", "Si", "Si", "Si", "Si", "Ge", "Ge", "Ge", "Ge", "Ge", "Si", "Si", "Si", "Si", "Si", "Ge", "Ge", "Ge", "Ge", "Ge", "Si", "Si", "Si", "Si", "Si", "Si", "Si", "Ge", "Ge", "Ge", "Ge", "Ge", "Si", "Si", "Si", "Ge", "Ge", "Ir", "Ge", "Ge", "Hf", "Ge", "Si", "Si", "Si", "Si", "Si", "Ir", "Ir", "Ir", "Ir", "Ir", "Ir", "Ir", "Ir", "Ir", "Ir", "Hf", "Ir", "Ir", "Ir", "Hf", "Hf", "Ir", "Ir", "Hf", "Hf", "Ir", "Ir", "Ir", "Ir", "Ir", "Ir", "Ir", "Ir", "Ir", "Ir", "Hf", "Hf", "Hf", "Hf", "Hf", "Ir", "Ir", "Ir", "Ir", "Ir", "Ir", "Ir", "Ir", "Ir", "Ir", "Ir", "Ir", "Ir", "Ir", "Ir"], "cartesian_positions_angstrom": [[1.218, 5.804, -15.0], [-1.469, 6.063, -14.871], [-4.624, 3.721, -14.864], [-3.86, 9.194, -14.81], [0.889, 3.024, -14.792], [-7.378, 4.16, -14.871], [-1.06, 8.772, -14.874], [-1.898, 3.361, -14.808], [1.659, 8.453, -14.766], [-4.216, 6.454, -14.784], [2.135, 4.34, -13.059], [-2.25, 10.35, -12.965], [-0.689, 1.793, -12.82], [-0.211, 4.479, -12.733], [2.926, 6.744, -12.75], [-3.457, 2.126, -12.727], [-2.13, 6.292, -12.663], [-4.661, 4.424, -12.6], [0.152, 7.18, -12.646], [-3.623, 8.147, -12.042], [-7.107, 4.18, -11.632], [-6.013, 6.276, -11.684], [-1.314, 8.647, -11.647], [1.771, 8.446, -11.363], [-2.675, 4.43, -11.27], [-0.456, 3.028, -10.665], [0.136, 5.854, -10.531], [-3.975, 9.953, -10.343], [-3.88, 6.398, -10.341], [-3.89, 2.553, -10.173], [-5.949, 6.018, -9.186], [-1.844, 5.652, -9.155], [-1.888, 1.767, -9.073], [-1.984, 9.851, -9.001], [1.952, 5.882, -8.952], [-5.896, 4.028, -7.695], [-1.96, 7.761, -7.74], [1.932, 3.914, -7.622], [-1.939, 3.803, -7.608], [1.956, 7.788, -7.537], [-0.05, 7.837, -6.246], [-3.929, 3.938, -6.27], [-3.904, 7.826, -6.28], [0.026, 0.01, -6.231], [-0.007, 3.916, -6.22], [-3.921, 1.96, -4.852], [-3.921, 5.881, -4.852], [-3.921, 9.802, -4.852], [0.0, 1.96, -4.852], [0.0, 5.881, -4.852], [1.96, 5.881, -3.465], [-1.96, 1.96, -3.465], [-1.96, 5.881, -3.465], [-1.96, 9.802, -3.465], [-5.881, 5.881, -3.465], [1.96, 7.841, -2.079], [-1.96, 3.921, -2.079], [-1.96, 7.841, -2.079], [-5.881, 3.921, -2.079], [1.96, 3.921, -2.079], [-3.921, 7.841, -0.693], [0.0, 0.0, -0.693], [0.0, 3.921, -0.693], [0.0, 7.841, -0.693], [-3.921, 3.921, -0.693], [-3.921, 9.802, 0.693], [0.0, 1.96, 0.693], [0.0, 5.881, 0.693], [-3.921, 1.96, 0.693], [-3.921, 5.881, 0.693], [-1.96, 5.881, 2.079], [-1.96, 9.802, 2.079], [-5.881, 5.881, 2.079], [1.96, 5.881, 2.079], [-1.96, 1.96, 2.079], [-1.96, 7.841, 3.465], [-5.881, 3.921, 3.465], [1.96, 3.921, 3.465], [1.96, 7.841, 3.465], [-1.96, 3.921, 3.465], [0.0, 3.921, 4.852], [0.0, 7.841, 4.852], [-3.921, 3.921, 4.852], [-3.921, 7.841, 4.852], [0.0, 0.0, 4.852], [1.833, 9.633, 7.676], [-1.96, 5.717, 6.944], [0.245, 5.894, 6.192], [-4.069, 1.942, 6.292], [-4.134, 5.876, 6.067], [-4.029, 9.811, 6.321], [0.019, 1.968, 6.394], [1.954, 6.088, 7.898], [-2.184, 9.846, 7.842], [-6.21, 6.2, 8.338], [-1.897, 7.524, 8.457], [-2.166, 3.968, 8.514], [-3.899, 5.898, 8.542], [1.546, 4.457, 9.641], [2.015, 7.97, 9.55], [-0.365, 9.719, 9.884], [-6.929, 5.151, 10.341], [-3.729, 7.183, 10.484], [-3.237, 10.067, 10.378], [-1.209, 4.046, 10.623], [-0.796, 6.929, 10.538], [-4.015, 4.625, 10.502], [-4.845, 8.831, 11.674], [0.353, 5.304, 11.755], [-4.477, 11.622, 11.699], [-5.606, 3.402, 11.762], [-2.064, 8.503, 11.793], [-2.44, 5.742, 11.942], [0.75, 8.149, 11.774], [-5.251, 6.119, 12.032], [-2.85, 2.982, 11.928], [-0.112, 2.59, 12.064], [1.865, 6.53, 13.902], [-3.275, 10.07, 13.82], [-6.39, 7.718, 13.899], [-0.844, 6.943, 13.865], [-3.64, 7.36, 13.932], [-0.522, 9.656, 13.898], [-4.037, 4.559, 13.904], [-1.688, 1.42, 13.886], [-6.795, 4.904, 13.985], [-1.273, 4.212, 13.991], [-5.199, 6.146, 15.873], [0.295, 5.377, 15.884], [-2.064, 8.498, 15.862], [-4.437, 11.614, 15.887], [-2.86, 2.988, 15.866], [-2.464, 5.765, 15.867], [-4.814, 8.898, 15.873], [0.68, 8.098, 15.871], [-5.593, 3.378, 15.877], [-0.102, 2.614, 15.891], [-3.634, 7.332, 17.862], [1.836, 6.538, 17.869], [-0.494, 9.661, 17.859], [-6.758, 4.953, 17.85], [-1.306, 4.196, 17.84], [-4.033, 4.567, 17.854], [-6.374, 7.715, 17.859], [-0.906, 6.922, 17.876], [-3.239, 10.051, 17.862], [-1.662, 1.431, 17.861], [-5.18, 6.165, 19.837], [0.285, 5.345, 19.863], [-2.06, 8.516, 19.883], [-4.418, 11.603, 19.82], [-2.869, 2.987, 19.874], [-2.478, 5.73, 19.849], [-4.827, 8.912, 19.872], [0.671, 8.109, 19.879], [-5.578, 3.379, 19.86], [-0.109, 2.642, 19.787]]}, "structure_relaxed_in_r2scan": {"lattice_angstrom": [[3.921, 7.841, 0.0], [-7.841, 3.921, 0.0], [3.733, 3.219, 36.634]], "species": ["Hf", "Ir", "Ir", "Ir", "Ir", "Hf", "Hf", "Hf", "Ir", "Hf", "Si", "Ir", "Ir", "Ir", "Ir", "Ir", "Si", "Si", "Ir", "Ir", "Si", "Ir", "Si", "Si", "Ir", "Ge", "Ge", "Ge", "Ge", "Ge", "Si", "Si", "Si", "Si", "Si", "Ge", "Ge", "Ge", "Ge", "Ge", "Si", "Si", "Si", "Si", "Si", "Ge", "Ge", "Ge", "Ge", "Ge", "Si", "Si", "Si", "Si", "Si", "Ge", "Ge", "Ge", "Ge", "Ge", "Si", "Si", "Si", "Si", "Si", "Ge", "Ge", "Ge", "Ge", "Ge", "Si", "Si", "Si", "Si", "Si", "Ge", "Ge", "Ge", "Ge", "Ge", "Si", "Si", "Si", "Si", "Si", "Si", "Si", "Ge", "Ge", "Ge", "Ge", "Ge", "Si", "Si", "Si", "Ge", "Ge", "Ir", "Ge", "Ge", "Hf", "Ge", "Si", "Si", "Si", "Si", "Si", "Ir", "Ir", "Ir", "Ir", "Ir", "Ir", "Ir", "Ir", "Ir", "Ir", "Hf", "Ir", "Ir", "Ir", "Hf", "Hf", "Ir", "Ir", "Hf", "Hf", "Ir", "Ir", "Ir", "Ir", "Ir", "Ir", "Ir", "Ir", "Ir", "Ir", "Hf", "Hf", "Hf", "Hf", "Hf", "Ir", "Ir", "Ir", "Ir", "Ir", "Ir", "Ir", "Ir", "Ir", "Ir", "Ir", "Ir", "Ir", "Ir", "Ir"], "cartesian_positions_angstrom": [[1.235, 5.762, -15.004], [-1.451, 6.029, -14.874], [-4.615, 3.687, -14.893], [-3.87, 9.168, -14.832], [0.887, 2.992, -14.803], [-7.37, 4.131, -14.91], [-1.066, 8.744, -14.909], [-1.888, 3.327, -14.846], [1.655, 8.412, -14.775], [-4.218, 6.432, -14.828], [2.142, 4.277, -13.06], [-2.26, 10.342, -13.008], [-0.71, 1.758, -12.879], [-0.218, 4.433, -12.706], [2.921, 6.738, -12.759], [-3.464, 2.102, -12.737], [-2.137, 6.22, -12.682], [-4.676, 4.403, -12.645], [0.169, 7.137, -12.67], [-3.612, 8.116, -12.021], [-7.075, 4.169, -11.726], [-6.062, 6.26, -11.596], [-1.322, 8.605, -11.771], [1.762, 8.431, -11.381], [-2.724, 4.391, -11.278], [-0.507, 2.949, -10.682], [0.116, 5.868, -10.532], [-3.951, 9.919, -10.355], [-3.886, 6.382, -10.323], [-3.911, 2.505, -10.202], [-5.905, 6.022, -9.132], [-1.848, 5.645, -9.17], [-1.935, 1.827, -9.023], [-1.99, 9.842, -8.966], [1.959, 5.876, -8.982], [-5.887, 4.022, -7.675], [-1.954, 7.744, -7.72], [1.924, 3.93, -7.607], [-1.946, 3.823, -7.582], [1.97, 7.796, -7.564], [-0.024, 7.831, -6.244], [-3.931, 3.94, -6.247], [-3.906, 7.828, -6.27], [0.02, 0.003, -6.227], [-0.008, 3.924, -6.202], [-3.921, 1.96, -4.852], [-3.921, 5.881, -4.852], [-3.921, 9.802, -4.852], [0.0, 1.96, -4.852], [0.0, 5.881, -4.852], [1.96, 5.881, -3.465], [-1.96, 1.96, -3.465], [-1.96, 5.881, -3.465], [-1.96, 9.802, -3.465], [-5.881, 5.881, -3.465], [1.96, 7.841, -2.079], [-1.96, 3.921, -2.079], [-1.96, 7.841, -2.079], [-5.881, 3.921, -2.079], [1.96, 3.921, -2.079], [-3.921, 7.841, -0.693], [0.0, 0.0, -0.693], [0.0, 3.921, -0.693], [0.0, 7.841, -0.693], [-3.921, 3.921, -0.693], [-3.921, 9.802, 0.693], [0.0, 1.96, 0.693], [0.0, 5.881, 0.693], [-3.921, 1.96, 0.693], [-3.921, 5.881, 0.693], [-1.96, 5.881, 2.079], [-1.96, 9.802, 2.079], [-5.881, 5.881, 2.079], [1.96, 5.881, 2.079], [-1.96, 1.96, 2.079], [-1.96, 7.841, 3.465], [-5.881, 3.921, 3.465], [1.96, 3.921, 3.465], [1.96, 7.841, 3.465], [-1.96, 3.921, 3.465], [0.0, 3.921, 4.852], [0.0, 7.841, 4.852], [-3.921, 3.921, 4.852], [-3.921, 7.841, 4.852], [0.0, 0.0, 4.852], [1.863, 9.646, 7.679], [-2.036, 5.69, 6.836], [0.226, 5.91, 6.19], [-4.049, 1.939, 6.306], [-4.287, 5.878, 6.045], [-4.053, 9.805, 6.329], [0.053, 1.979, 6.381], [1.912, 6.109, 7.91], [-2.171, 9.754, 7.813], [-6.174, 6.242, 8.287], [-1.84, 7.466, 8.395], [-2.117, 3.993, 8.468], [-3.866, 5.902, 8.486], [1.556, 4.466, 9.644], [2.003, 7.991, 9.527], [-0.353, 9.75, 9.894], [-6.886, 5.197, 10.303], [-3.695, 7.142, 10.48], [-3.185, 10.065, 10.371], [-1.202, 4.034, 10.603], [-0.807, 6.915, 10.501], [-4.0, 4.641, 10.481], [-4.802, 8.824, 11.621], [0.364, 5.316, 11.736], [-4.452, 11.627, 11.612], [-5.58, 3.392, 11.771], [-2.038, 8.492, 11.782], [-2.41, 5.732, 11.94], [0.741, 8.136, 11.767], [-5.232, 6.094, 12.014], [-2.844, 2.988, 11.906], [-0.097, 2.583, 12.026], [1.89, 6.526, 13.855], [-3.256, 10.059, 13.78], [-6.369, 7.717, 13.861], [-0.827, 6.935, 13.832], [-3.623, 7.351, 13.905], [-0.497, 9.646, 13.879], [-4.019, 4.55, 13.886], [-1.664, 1.418, 13.851], [-6.781, 4.897, 13.959], [-1.248, 4.194, 13.958], [-5.184, 6.14, 15.842], [0.312, 5.37, 15.852], [-2.046, 8.488, 15.837], [-4.418, 11.599, 15.853], [-2.838, 2.986, 15.849], [-2.446, 5.75, 15.842], [-4.808, 8.886, 15.842], [0.699, 8.089, 15.842], [-5.585, 3.373, 15.852], [-0.088, 2.609, 15.856], [-3.612, 7.317, 17.825], [1.856, 6.532, 17.836], [-0.474, 9.649, 17.834], [-6.748, 4.948, 17.818], [-1.278, 4.179, 17.816], [-4.009, 4.556, 17.824], [-6.356, 7.714, 17.829], [-0.884, 6.922, 17.83], [-3.228, 10.047, 17.82], [-1.652, 1.42, 17.815], [-5.171, 6.151, 19.801], [0.299, 5.342, 19.821], [-2.048, 8.507, 19.852], [-4.406, 11.607, 19.785], [-2.854, 2.983, 19.848], [-2.456, 5.716, 19.806], [-4.808, 8.898, 19.821], [0.693, 8.1, 19.859], [-5.575, 3.369, 19.812], [-0.089, 2.621, 19.764]]}}], "notes_on_the_results": {"notes": ["in 1 of its 2 cells the two crystals have mixed, so the interface isn't abrupt: the barrier there is that of the mixed layer found, and not of the contact's own crystal and face, and the interface energy includes the heat of that reaction, as far as this thin cell and short search let it go", "the search could add or remove atoms at the chemical potentials given, as if from a reservoir, and the interface energy includes what that gained; had the two crystals been their only source, with pure elements left over, the same cells would give 0.87 J/m², or less if those elements reacted in turn"]}, "run_times": ["structure search with the learned potential PET-MAD, 3 runs (121 to 157 atoms): 743 to 873 s each on 16 vCPUs (AMD EPYC).", "r²SCAN relaxation in our DFT code, 2 runs (124 to 157 atoms): 256 to 452 s each on 16 vCPUs (AMD EPYC, Intel Xeon).", "r²SCAN single point in our DFT code (124 atoms): 980 s on 16 vCPUs (AMD EPYC).", "r²SCAN single point in our DFT code (157 atoms): 553 s on 16 vCPUs (AMD EPYC)."]}